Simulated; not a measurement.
{"material": "amorphous Ni₄₉Fe₄₀Hf₁₁", "nominal_atomic_percent": {"Fe": 40.0, "Hf": 11.0, "Ni": 49.0}, "how_its_cells_were_made": "The learned potential PET-OMat-S 1.0 cooled 4 melts of about 100 atoms (starting temperature 1900 to 2100 K) at 15 to 17 K/ps, with its pressure corrected to DFT's, to 45% of their starting temperature, and then to 300 K in a few ps. VASP, in r²SCAN at one k-point, with collinear spin from a ferromagnetic start, then relaxed each glass's atoms and volume at 0 K. So fast a quench leaves more disorder than a real glass has, and the composition may really crystallise or unmix.", "cell": "Number 2 of 3. One cell's values scatter about the glass's.", "atoms_in_the_cell": {"Fe": 40, "Hf": 11, "Ni": 49}, "structure": {"method": "A learned potential's quench, relaxed in r²SCAN by VASP.", "cubic_cell_side_angstrom": 10.733, "positions_angstrom": {"Fe": [[1.49, 5.12, 2.57], [5.91, 6.7, 3.18], [1.71, 0.97, 6.47], [0.96, 2.46, 2.52], [6.32, 5.03, 1.36], [5.47, 4.63, 3.87], [1.83, 7.44, 2.26], [4.97, 0.46, 8.67], [10.54, 5.96, 0.95], [10.54, 0.17, 1.74], [1.16, 7.01, 4.89], [3.92, 5.7, 1.83], [7.78, 1.57, 5.4], [10.15, 6.73, 3.29], [9.36, 5.96, 5.46], [8.23, 3.78, 7.05], [0.66, 9.79, 10.55], [2.99, 8.06, 0.16], [1.15, 9.37, 6.19], [0.6, 2.72, 9.03], [8.98, 9.5, 3.05], [9.73, 8.39, 5.49], [5.65, 6.85, 7.53], [3.98, 1.75, 0.1], [0.44, 7.03, 7.31], [2.22, 5.46, 6.54], [6.99, 1.69, 7.82], [4.51, 6.37, 9.87], [3.45, 0.44, 4.86], [2.58, 3.84, 9.49], [9.22, 3.76, 9.3], [3.11, 7.71, 6.58], [1.19, 0.55, 4.02], [1.89, 8.87, 8.49], [9.56, 2.3, 0.94], [2.82, 8.89, 4.35], [7.05, 7.91, 9.45], [6.15, 9.44, 7.66], [10.61, 4.3, 6.99], [2.15, 5.75, 0.2]], "Hf": [[9.78, 1.56, 7.36], [9.66, 9.04, 8.44], [2.95, 3.47, 4.48], [5.56, 9.85, 0.35], [6.84, 5.09, 9.2], [5.73, 3.55, 6.29], [5.41, 8.41, 5.13], [7.46, 2.86, 2.82], [8.12, 7.15, 1.48], [6.87, 2.21, 10.44], [2.5, 10.19, 1.84]], "Ni": [[4.66, 4.18, 10.6], [0.54, 4.65, 4.63], [7.93, 7.52, 4.19], [7.61, 9.65, 5.04], [9.95, 4.14, 2.62], [9.94, 0.01, 5.27], [7.77, 7.86, 6.78], [4.52, 5.77, 5.77], [3.31, 6.45, 4.01], [2.82, 1.63, 8.65], [2.47, 6.59, 8.69], [2.04, 3.24, 7.02], [0.64, 7.51, 10.0], [4.81, 10.34, 3.29], [1.48, 1.45, 0.15], [3.3, 1.63, 2.7], [9.1, 6.72, 9.93], [0.34, 2.4, 5.19], [8.88, 5.97, 7.76], [4.86, 3.34, 2.08], [4.01, 1.81, 6.66], [9.62, 0.76, 9.97], [7.07, 0.43, 3.47], [0.37, 5.28, 9.14], [10.57, 8.37, 1.5], [7.92, 5.29, 3.4], [3.06, 10.37, 10.0], [5.75, 0.32, 5.89], [8.17, 10.43, 7.03], [4.17, 8.19, 2.44], [8.8, 9.22, 0.13], [4.32, 8.53, 8.85], [5.67, 7.35, 0.78], [0.49, 9.08, 3.69], [9.04, 3.59, 4.9], [3.57, 10.03, 6.95], [4.99, 2.83, 8.71], [4.16, 4.91, 8.0], [6.63, 8.96, 2.61], [8.46, 4.48, 0.71], [5.27, 2.06, 4.18], [7.97, 0.44, 1.27], [0.48, 3.81, 0.42], [9.54, 1.54, 3.45], [6.98, 5.74, 5.74], [7.46, 10.57, 9.4], [0.92, 0.29, 8.62], [2.69, 3.51, 1.24], [5.62, 1.18, 1.78]]}}, "density": {"method": "The volume that VASP's r²SCAN gave after the learned potential's quench.", "known_error": "Against 31 measured amorphous metals it was 3% high on average, and its root-mean-square error in a change was 9%.", "g_per_cm3": 9.5}}